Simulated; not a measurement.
{"formula": "Ti", "space_group": "P6/mmm", "property": "electron–phonon coupling and superconductivity", "method": {"name": "An attempt at harmonic phonons and their coupling to the electrons by linear response in r²SCAN, without spin–orbit coupling, and then at the isotropic Eliashberg equations, with an assumed μ* of 0.13, the conventional value (arXiv:cond-mat/9604124), which we take at the phonons' root mean square energy", "program": "dft", "known_error": "In our tests on 39 superconductors it gave 0.3 to 5.5 times the measured transition temperature, and typically 1.3 times, on 20 its λ was typically 1.5 times the value inferred from experiment, and a few metals that hardly superconduct, or don't, got transitions of up to 12 K."}, "caution": "Some of these results are doubtful; see the notes after them.", "values": {"electron_phonon_coupling_lambda": null, "superconducting_temperature_K": null}, "structure": {"cell": {"a": 4.604, "c": 2.802}, "sites": [["Ti", "1a", 0, 0, 0], ["Ti", "2d", "1/3", "2/3", 0.5]], "relaxed_in": "r²SCAN", "starting_structure": "a calculated one from the Materials Project"}, "ground_state": {"method": "r²SCAN", "program": "dft", "energy_above_hull_meV_per_atom": 0, "magnetic_order": "ferrimagnetic", "kind_of_order_is_decided_in_this_method": false}, "notes_on_the_results": {"notes": ["No value is given. The ground state has moments, which a run in PBEsol didn't keep, and this calculation is of the crystal without them.", "The run's numbers follow all the same. They may be far off.", "The DFT code relaxed the crystal again in r²SCAN, where its volume is 0.8% smaller. Linear response gave its harmonic phonons and their coupling to the electrons, on a mesh that stands for a supercell 14 Å wide. The electrons' smearing of 0.4 eV, with which the phonons were calculated, can hide a weak charge-density wave. For the sums over the Fermi surface, the phonons and their coupling were interpolated onto a much denser mesh.", "Coupling: λ = 0.37, with 0.67 states per eV per atom at r²SCAN's Fermi level. The density of states is averaged over much less than 0.1 eV, and a mean over that range differs from it. The phonons that couple have a logarithmic mean of 21.0 meV and a root mean square of 23.1 meV, so λ⟨ω²⟩ = 198 meV². That product goes inversely as the mass of the atoms that move, so it weighs light atoms most, and compares the strength of scattering only between crystals of like masses. The highest phonon is 39.4 meV.", "Phonons under 21.6 meV give half of λ. By wavevector, the 33% of the zone that couples most strongly gives half. The three lowest of the 9 branches give 41%.", "Transition: the isotropic Eliashberg equations give 0.21 K with an assumed repulsion of μ* = 0.13 at the phonons' root mean square energy, 0.59 K with 0.10 and none down to 0.1 K with 0.16. McMillan's formula gives 0.24 K, and Allen and Dynes's 0.24 K.", "The anisotropic equations, which let the gap vary over the Fermi surface as it can in a clean crystal, and follow the density of states away from the Fermi level, give 0.23 K. At a quarter of that temperature, the middle 90% of the states at the Fermi level have gaps of 0.029 to 0.040 meV, a spread of 32% of their mean. With a transition under 1 K, that spread is unsure, and isn't among the values.", "The coupling makes the electrons 1 + λ = 1.37 times as heavy, and with that their heat capacity over the temperature is γ = 2.16 mJ/(mol K²) per formula unit. The bands alone give a plasma energy of E = 2.7 eV and a Fermi speed of v = 0.27 × 10⁶ m/s, in the mean over directions. Without defects, the London penetration depth is then ħc√(1 + λ)/E = 84 nm. Mitrović's fit gives a superconducting gap of Δ = 0.0317 meV for the isotropic transition, and so a coherence length of ħv/(πΔ(1 + λ)) = 1310 nm.", "With an eighth of the points on the mesh for the Fermi surface, λ comes out 5% lower, and the transition within 0.1 K. The full mesh's density of states is within 3% of the converged one. The phonons' own mesh wasn't refined. The phonons were calculated directly at none of the wavevectors that would double the primitive cell, so an instability there could be missed.", "The remaining notes are on the crystal's structure and ground state.", "The magnetic order is undecided, since the lowest states are too close to rank with confidence. DFT often gives a metal weak moments that the real one lacks, so this one's may not be real."]}, "run_times": {"this_property": ["r²SCAN single point (3 atoms, 200 k-points): 4 s on 4 vCPUs (AMD EPYC).", "r²SCAN relaxation (3 atoms, 832 k-points, 5 steps): 7 s on 4 vCPUs (AMD EPYC).", "r²SCAN relaxation (3 atoms, 5,175 k-points, 4 steps): 5 s on 16 vCPUs (AMD EPYC).", "r²SCAN DFPT electron–phonon coupling with its ground state, Boltzmann resistivity and Eliashberg equations (3 atoms, 1,215 k-points, 45-point q-mesh, 23,040-point fine k- and q-mesh): 21 min on 16 vCPUs (AMD EPYC).", "Together these used 5.6 vCPU-hours."]}}